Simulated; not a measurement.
{"formula": "La2Zn2O5", "space_group": "Pnma", "property": "point defect", "of": {"defect": "Cl on O's site", "site": ["O", "8d", 0.0353, 0.6415, 0.9189]}, "method": {"name": "r²SCAN supercell at one k-point, searched from several starting structures in PBEsol, corrected for its size, and set against HSE06's band edges", "program": "VASP 6.6.1, with our DFT code for the band edges and the permittivity, and pydefect 0.10.1 for the correction"}, "notes": ["The remaining notes are on the crystal's structure and ground state.", "The gap of an oxide of Zn, Cd, In or tetravalent Sn in r²SCAN is often half the real one."], "caution": "Some of these results are doubtful; see the notes after them.", "values": {"host_band_gap_eV": 3.4, "stable_charges": [1, -1], "transition_levels": [{"charges": "+1/-1", "above_valence_band_eV": 2.54, "below_conduction_band_eV": 0.85}], "formation_energy_with_fermi_level_at_valence_band_top_eV": {"+1": -0.18, "-1": 4.91}, "formation_energy_with_fermi_level_in_mid_gap_eV": 1.52, "growth_for_these_energies": {"favours_the_defect": "most", "chemical_potentials_from_elements_at_0_K_eV": {"Cl": -2.96, "O": -3.27}, "in_equilibrium_with": ["the phases into which the crystal would decompose, in its place", "elemental Zn", "solid La₂O₃ from the Materials Project", "solid ZnO from the Materials Project", "solid LaOCl from the Materials Project"]}}, "structure": {"cell": {"a": 5.545, "b": 15.868, "c": 5.682}, "sites": [["La", "8d", 0.0288, 0.1133, 0.4882], ["Zn", "4a", 0, 0, 0], ["Zn", "4c", 0.0439, 0.25, 0.9487], ["O", "4c", 0.399, 0.25, 0.8775], ["O", "8d", 0.0353, 0.6415, 0.9189], ["O", "8d", 0.2143, 0.5174, 0.2878]], "relaxed_in": "r²SCAN", "starting_structure": "a calculated one from the Alexandria database"}, "ground_state": {"method": "r²SCAN", "program": "our DFT code", "energy_above_hull_meV_per_atom": 52, "magnetic_order": "none"}, "notes_on_the_results": {"notes": ["Charges from +1 to −1 were calculated, in a supercell of 144 atoms whose images lie 11.4 Å apart. There, at one mean-value k-point, away from Γ, VASP relaxed 13 defect structures with PBEsol, and then, with r²SCAN, the best at each charge that the defect held. A relaxation stops, often at its first step in the second functional, once it is predicted to gain under 4 meV more in the first or 8 meV in the second, and that gain is counted. One that runs out of steps may have up to 50 meV left. The size correction (after Kumagai and Oba) uses a static permittivity of 23 to 27 by axis. Of three sites it is on the one that is lowest at a charge of +1, by 0.51 and 0.79 eV in PBEsol. Its other charges were started only there, and on another site its levels may differ.", "Aligned by the mean electrostatic potential, HSE06's valence-band top lies 0.85 eV below r²SCAN's, and its conduction-band bottom 0.28 eV above r²SCAN's, whose gap is 2.26 eV with the supercell's settings. Unless it is said below, a deep level stays put while those edges move, so its depth changes by that edge's shift.", "The level (+1/−1) takes more than one electron at once (negative U), and there the charge 0 lies 0.55 eV higher with its electron self-trapped (and its self-interaction taken out).", "At a charge of +1, it has 2 Zn at 2.28 to 2.70 Å and 3 La at 2.86 to 3.27 Å, where O had 2 Zn at 1.93 to 2.30 Å and 3 La at 2.38 to 3.18 Å. At a charge of −1, it has 2 Zn at 2.36 to 2.77 Å and 3 La at 2.86 to 3.24 Å, where O had 2 Zn at 1.93 to 2.30 Å and 3 La at 2.38 to 3.18 Å, and lies 0.3 Å off the site, and one O atom has moved 2.0 Å off its site.", "These energies put the crystal 52 meV per atom above its competing phases of other formulas, so it is taken as level with them, which narrows the chemical potentials' range or fixes them.", "At a charge of −1 the extra electrons spread widely from each of the search's usual starting structures that settled in PBEsol, whose conduction band lies too low. So four distorted starting structures were relaxed again at a k-point where that band lies 0.60 eV higher. The lowest structure that kept those electrons localised was relaxed in r²SCAN at the usual k-point, and kept them there too.", "These further numbers aren't settled. The distortion that traps the electron costs 1.37 eV, so that its light would peak at 1.72 eV.", "With the Fermi level at the valence-band top, the formation energy is 2.91 eV at a charge of 0. By these runs that charge is never stable.", "Cl₂ and O₂ are taken as no richer than at 1000 K and 1 bar, and all else is at 0 K. With the Fermi level less than 0.18 eV above the valence-band top its energy is below zero, so it would form until it had pushed the Fermi level back. No growth is in equilibrium with so unstable a crystal. Its own atoms' chemical potentials are on average 0.05 eV higher than those that are used, and one element's may be many times that, which would shift the formation energies, but not the levels.", "Only the nearest neighbours are listed, so longer bonds may be left out. HSE06 often makes so wide a gap too narrow, by a few tenths of an eV or, in the widest, by over 2 eV, so levels may lie further from one edge or both than is given, and one just inside the true gap may be missed. The edges' error also passes into the formation energies of charged states, and of those with a shallow or localised carrier."], "on_the_method": {"known_error": "Twenty donors' levels were 0.15 eV from measured ones on average, but the seven deeper than 0.1 eV were 0.4 off and the worst 1.4; formation energies were 0.5 eV off for Schottky and Frenkel pairs, nearly all in halides, and a like calculation of neutral oxygen vacancies was 0.8 eV off."}}, "run_times": {"this_property": ["Our DFT code, r²SCAN single point (36 atoms, 18 k-points): 64 s on 4 vCPUs (AMD EPYC 7R43).", "Our DFT code, HSE06 single point (36 atoms, 18 k-points): 6.5 min on 16 vCPUs (AMD EPYC).", "Our DFT code, r²SCAN single point with band energies (36 atoms, 36 k-points, bands at 4 k-points): 33 s on 4 vCPUs (Intel Xeon 6975P-C).", "Our DFT code, r²SCAN DFPT Γ-point phonons, permittivity and Born charges with their ground state (36 atoms, 32 k-points, further k-points of its own for the field's response): 10 s on one H100 GPU.", "pydefect, finite-size charge corrections, 17 runs: 3 to 4 s each on 4 vCPUs, summing to 58 s.", "Its runs, timed or not, include those on the perfect crystal, and any on an element, but not those behind its hull of competing phases."]}}